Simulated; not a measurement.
{"material": "amorphous SiO₂/largely crystalline HfO₂ with an oxide layer of 75% Ga and 25% Sm", "family": "dipole layers between amorphous silica and largely crystalline hafnia", "design": {"dopant": "Ga", "codopant": "Sm", "share": 25}, "added_cations_1e14_per_cm2": {"Ga": 5.44, "Sm": 1.81}, "method": "Learned potentials made this structure. NEP89 quenched the two films, and PET-MAD relaxed them, and then, with every mass set to 25 u, melted the middle of the stack at 5000 K, held it at 3200 K for 4.5 ps, cooled it to 1400 K in 9 ps and then to 100 K, and relaxed it. r²SCAN in our DFT code at 500 eV (PAW, Γ point, dipole correction) then relaxed it for up to 12 steps, towards 0.12 eV/Å. Atoms tagged 0 stayed where the potentials put them, and those tagged 2 moved as one body. The undoped stacks' and crystalline oxides' values were calculated beforehand in our DFT code, with the same PAW files. A threshold shift is the vacuum step of a blank, which is the same stack with a layer of HfO₂, less this stack's. The learned potential is poor for open 4f shells, so it melted Y in place of Sm, and only the DFT relaxation tells the two apart. There Sm is trivalent, with its 4f electrons held in the core, so their levels are left out of the gap.", "check_against_measurements": "This method missed its check: for six elements, differences between mean shifts were 0.32 V off, where 0.25 was allowed and predicting no change gives 0.44. That supports a large change's direction, and not its size. The other quantities are unchecked. No measured shift was compared for Ga. No measured shift was compared for Sm.", "limits": "There is no silicon channel, gate metal or fixed charge, and the layer was put at the interface by hand. The potentials have no explicit long-range electrostatics. PET-MAD's energies favour large dipoles more than r²SCAN's do, so it probably exaggerates differences between layers. The slab's free faces can set its gap. The melt's height is fixed by an assumed volume for each oxide, which the added thickness mostly repeats.", "note": "This is one small glass. Its step scatters from glass to glass by 0.6 to 1.2 V, depending on the layer, so only the mean of many is a prediction. A state's shares are as our DFT code divides it among the atoms, and another division would give other shares.", "caution": "Some of these results are doubtful; see the notes after them.", "zero_of_the_shifts": "The blank only adds HfO₂ to HfO₂, which should shift nothing, yet its vacuum step lies 0.26 ± 0.05 V from that of the stack with no layer, for an unknown cause. So the zero of these shifts is unsure by about that much, and those from the blank were mostly more negative than the measured ones. This layer's mean shift is negative from the blank and positive from the stack with no layer, so the calculation doesn't show which way it moves a threshold.", "threshold_shift_of_all_cells_V": {"mean": -0.118, "standard_error": 0.086, "cells": 127, "mean_from_the_stack_with_no_layer": 0.145}, "r2SCAN": {"vacuum_step_hafnia_less_silica_eV": -0.882, "slab_gap_eV": 3.961, "highest_filled_state_shares": {"O": 0.95, "Si": 0.0, "Hf": 0.05, "Ga": 0.0, "Sm": 0.0}, "lowest_empty_state_shares": {"O": 0.59, "Si": 0.03, "Hf": 0.08, "Ga": 0.23, "Sm": 0.07}, "threshold_shift_V": -0.758, "largest_force_left_eV_per_angstrom": 0.111, "dopants": {"Ga": {"effective_coordination_number": 4.19, "oxygen_bond_angstrom": 1.892, "share_of_its_oxygens_on_Si": 0.33, "share_of_its_oxygens_on_Hf": 0.62}, "Sm": {"effective_coordination_number": 4.53, "oxygen_bond_angstrom": 2.325, "share_of_its_oxygens_on_Si": 0.4, "share_of_its_oxygens_on_Hf": 0.6}}, "Si_O_Si_bridges": 43, "oxygens_on_one_Si": 10, "O_O_bonds": 0}, "HSE06_on_that_structure": {"vacuum_step_hafnia_less_silica_eV": -0.952, "slab_gap_eV": 5.029}, "structure_from_the_learned_potentials": {"cell_angstrom": [10.5, 10.5, 29.0], "elements": "O O Si O Si O Si O O O O Si O Si O O Si O O O O O O Si O O O O Si O O O Si Si Si O O Si O O Si O Si O O Si Si O O Si O Si Si O Si Si O O O O O O O O O O O Si O O Si Si O O Hf Hf O O O Hf Hf O O O O Hf Hf O Hf O Hf Hf O O O O O O O Hf Hf O O O O O O O O O Hf Hf O O O Hf Hf O O Hf O Hf O O O O Hf O Hf Hf O Hf Hf O O O O O Hf O Hf O O O Ga Ga O O Sm O Ga O Sm O O O O Ga O O Ga O Ga O", "tags": "00001100111011010101000000110000100001011011001110101111010001100100101011122122111212212221211121221111211112211212122221222111222112221212122111111111111111111111", "positions_angstrom": [[2.664, 7.051, 7.593], [5.564, 3.476, 8.064], [6.219, 0.589, 7.094], [2.446, 10.055, 9.004], [6.335, 4.382, 10.549], [8.36, 8.529, 14.67], [6.163, 3.412, 6.564], [1.375, 8.033, 5.56], [6.868, 9.806, 12.929], [6.601, 5.937, 9.986], [7.35, 7.136, 12.765], [8.824, 4.387, 7.382], [4.874, 6.49, 12.434], [6.31, 5.928, 12.96], [7.292, 1.156, 8.206], [0.278, 6.707, 12.366], [5.41, 6.345, 6.07], [3.834, 7.038, 9.983], [6.736, 7.254, 5.761], [10.491, 0.025, 9.772], [0.376, 8.959, 7.811], [8.032, 5.595, 8.062], [9.531, 3.603, 8.622], [0.558, 3.048, 8.644], [3.46, 4.846, 8.642], [6.916, 9.828, 6.36], [6.644, 4.576, 12.126], [6.414, 0.697, 10.617], [0.179, 8.973, 6.213], [4.008, 6.889, 5.376], [3.392, 2.081, 8.664], [5.607, 4.732, 5.746], [2.378, 3.779, 14.839], [7.649, 8.38, 6.552], [3.836, 6.4, 8.52], [9.908, 4.815, 6.241], [5.872, 1.86, 6.097], [8.002, 8.582, 13.127], [5.21, 6.528, 7.669], [0.828, 8.222, 10.32], [0.004, 1.247, 10.812], [7.77, 8.082, 8.162], [4.22, 7.61, 11.438], [9.032, 6.94, 10.211], [9.162, 8.438, 5.914], [3.307, 0.58, 8.042], [7.823, 6.73, 9.155], [0.78, 0.744, 12.129], [1.764, 2.324, 14.268], [0.934, 4.253, 6.136], [4.817, 3.757, 10.426], [4.21, 3.451, 8.928], [7.52, 1.619, 9.816], [3.829, 10.29, 14.971], [0.958, 9.41, 9.222], [5.79, 10.22, 11.721], [0.987, 2.714, 5.514], [7.261, 3.215, 9.958], [1.383, 4.032, 7.665], [1.86, 5.415, 5.502], [4.829, 0.07, 7.79], [0.8, 2.599, 10.191], [8.88, 1.511, 10.712], [2.594, 0.757, 6.587], [7.766, 3.491, 6.582], [5.141, 1.973, 18.073], [0.278, 0.039, 5.706], [2.464, 6.873, 5.973], [4.593, 0.373, 12.613], [0.528, 1.597, 7.896], [10.102, 7.644, 11.243], [1.073, 1.298, 6.366], [1.875, 5.734, 18.523], [9.249, 3.078, 15.271], [0.352, 1.862, 15.668], [2.422, 8.885, 23.203], [0.952, 8.888, 21.81], [10.167, 1.882, 17.768], [8.922, 8.896, 21.602], [2.424, 1.883, 23.203], [8.572, 9.045, 19.431], [10.06, 0.102, 19.927], [4.78, 5.39, 17.966], [1.276, 0.136, 23.624], [7.635, 0.405, 19.093], [2.423, 5.381, 23.201], [10.34, 3.634, 22.088], [10.04, 5.089, 17.699], [7.677, 5.387, 23.187], [3.721, 7.134, 23.573], [5.086, 7.136, 22.097], [3.581, 1.869, 19.46], [3.72, 0.134, 23.578], [4.536, 7.641, 16.396], [6.413, 2.055, 14.069], [2.296, 0.114, 19.833], [8.923, 1.886, 21.605], [6.85, 3.286, 16.301], [0.955, 5.384, 21.804], [5.084, 0.135, 22.1], [3.59, 5.328, 19.542], [6.419, 5.346, 14.482], [4.93, 3.685, 19.949], [9.871, 7.441, 19.731], [3.669, 8.889, 21.617], [10.04, 7.272, 16.217], [4.406, 7.224, 19.884], [7.658, 3.371, 19.171], [6.767, 8.533, 18.376], [6.198, 8.886, 21.804], [5.087, 3.634, 22.097], [1.002, 3.718, 18.318], [10.344, 3.4, 19.956], [6.2, 1.884, 21.811], [1.44, 3.717, 16.236], [10.342, 7.136, 22.086], [3.523, 9.049, 19.523], [8.973, 7.139, 23.555], [6.53, 0.133, 23.622], [7.675, 8.887, 23.189], [8.926, 5.387, 21.602], [3.051, 8.884, 16.179], [1.276, 3.636, 23.624], [8.972, 0.138, 23.566], [3.672, 1.882, 21.617], [2.486, 3.598, 19.702], [0.938, 0.121, 18.299], [7.179, 5.76, 17.397], [7.678, 1.884, 23.193], [10.338, 0.138, 22.09], [3.72, 3.631, 23.573], [5.979, 0.087, 17.96], [8.955, 2.006, 19.507], [6.2, 5.387, 21.803], [6.531, 3.639, 23.618], [1.279, 7.133, 23.618], [2.114, 1.821, 18.029], [8.971, 3.637, 23.558], [0.313, 6.958, 18.045], [3.672, 5.381, 21.617], [6.136, 3.861, 18.127], [0.954, 1.886, 21.808], [6.532, 7.137, 23.617], [4.908, 0.073, 19.966], [5.722, 3.652, 14.813], [1.775, 6.862, 13.409], [3.961, 3.562, 15.103], [5.253, 8.828, 11.099], [8.706, 5.246, 16.0], [4.11, 9.848, 17.737], [7.828, 1.78, 15.387], [1.165, 10.434, 16.225], [2.412, 10.256, 13.16], [1.906, 8.55, 18.103], [6.538, 0.357, 16.03], [9.211, 8.785, 12.054], [9.282, 0.512, 15.346], [5.841, 7.008, 17.514], [2.918, 8.114, 12.27], [1.9, 8.299, 14.594], [5.441, 0.489, 14.431], [2.094, 5.17, 14.056], [9.58, 9.15, 15.876], [9.705, 9.288, 17.774]]}, "structure_after_r2SCAN": {"cell_angstrom": [10.5, 10.5, 29.0], "elements": "O O Si O Si O Si O O O O Si O Si O O Si O O O O O O Si O O O O Si O O O Si Si Si O O Si O O Si O Si O O Si Si O O Si O Si Si O Si Si O O O O O O O O O O O Si O O Si Si O O Hf Hf O O O Hf Hf O O O O Hf Hf O Hf O Hf Hf O O O O O O O Hf Hf O O O O O O O O O Hf Hf O O O Hf Hf O O Hf O Hf O O O O Hf O Hf Hf O Hf Hf O O O O O Hf O Hf O O O Ga Ga O O Sm O Ga O Sm O O O O Ga O O Ga O Ga O", "tags": "00001100111011010101000000110000100001011011001110101111010001100100101011122122111212212221211121221111211112211212122221222111222112221212122111111111111111111111", "positions_angstrom": [[2.664, 7.051, 7.593], [5.564, 3.476, 8.064], [6.219, 0.589, 7.094], [2.446, 10.055, 9.004], [6.302, 4.491, 10.564], [8.513, 8.998, 14.461], [6.163, 3.412, 6.564], [1.375, 8.033, 5.56], [6.939, 9.953, 12.611], [6.543, 6.024, 9.941], [7.477, 7.314, 12.795], [8.824, 4.387, 7.382], [4.916, 6.872, 12.337], [6.288, 6.23, 12.886], [7.292, 1.156, 8.206], [0.206, 6.858, 12.39], [5.41, 6.345, 6.07], [3.818, 7.116, 9.943], [6.736, 7.254, 5.761], [10.644, 0.05, 9.937], [0.376, 8.959, 7.811], [8.032, 5.595, 8.062], [9.531, 3.603, 8.622], [0.558, 3.048, 8.644], [3.46, 4.846, 8.642], [6.916, 9.828, 6.36], [6.574, 4.82, 12.127], [6.216, 0.998, 10.565], [0.179, 8.973, 6.213], [4.008, 6.889, 5.376], [3.392, 2.081, 8.664], [5.607, 4.732, 5.746], [2.193, 4.278, 14.847], [7.649, 8.38, 6.552], [3.836, 6.4, 8.52], [9.908, 4.815, 6.241], [5.872, 1.86, 6.097], [8.075, 8.84, 12.946], [5.21, 6.528, 7.669], [0.818, 8.151, 10.213], [-0.102, 1.352, 10.841], [7.77, 8.082, 8.162], [4.142, 7.871, 11.324], [9.01, 6.897, 10.204], [9.162, 8.438, 5.914], [3.307, 0.58, 8.042], [7.809, 6.738, 9.138], [0.432, 1.066, 12.313], [1.535, 2.901, 14.207], [0.934, 4.253, 6.136], [4.813, 3.794, 10.425], [4.21, 3.451, 8.928], [7.432, 1.746, 9.771], [3.426, 10.928, 14.972], [0.964, 9.415, 9.22], [5.724, 10.441, 11.668], [0.987, 2.714, 5.514], [7.276, 3.36, 9.968], [1.383, 4.032, 7.665], [1.86, 5.415, 5.502], [4.829, 0.07, 7.79], [0.776, 2.636, 10.195], [8.8, 1.508, 10.583], [2.594, 0.757, 6.587], [7.766, 3.491, 6.582], [4.831, 2.613, 17.987], [0.278, 0.039, 5.706], [2.464, 6.873, 5.973], [4.598, 0.56, 12.678], [0.528, 1.597, 7.896], [10.076, 7.681, 11.165], [1.073, 1.298, 6.366], [1.614, 6.39, 18.386], [8.966, 3.701, 15.059], [0.016, 2.489, 15.501], [2.067, 9.592, 23.09], [0.596, 9.595, 21.696], [9.848, 2.537, 17.629], [8.567, 9.603, 21.489], [2.068, 2.59, 23.089], [8.272, 9.699, 19.322], [9.756, 0.795, 19.806], [4.548, 6.088, 17.886], [0.921, 0.843, 23.51], [7.341, 1.062, 18.981], [2.068, 6.088, 23.087], [9.984, 4.341, 21.974], [9.739, 5.755, 17.63], [7.321, 6.094, 23.074], [3.366, 7.841, 23.46], [4.73, 7.843, 21.984], [3.248, 2.53, 19.327], [3.364, 0.841, 23.465], [4.346, 8.252, 16.225], [6.067, 2.599, 14.009], [1.968, 0.79, 19.699], [8.567, 2.593, 21.492], [6.611, 3.762, 16.289], [0.599, 6.091, 21.691], [4.728, 0.842, 21.986], [3.304, 5.995, 19.426], [6.214, 5.77, 14.437], [4.608, 4.366, 19.827], [9.597, 8.127, 19.692], [3.313, 9.596, 21.504], [10.024, 7.911, 16.132], [4.067, 7.902, 19.801], [7.318, 4.038, 19.148], [6.494, 9.15, 18.294], [5.843, 9.594, 21.69], [4.732, 4.342, 21.983], [0.68, 4.369, 18.188], [10.03, 4.063, 19.831], [5.845, 2.591, 21.697], [1.103, 4.355, 16.114], [9.986, 7.843, 21.972], [3.199, 9.715, 19.434], [8.618, 7.846, 23.442], [6.175, 0.84, 23.508], [7.32, 9.594, 23.075], [8.571, 6.094, 21.489], [2.808, 9.404, 16.132], [0.92, 4.343, 23.51], [8.616, 0.845, 23.452], [3.317, 2.589, 21.503], [2.18, 4.254, 19.532], [0.599, 0.77, 18.19], [6.937, 6.372, 17.209], [7.322, 2.591, 23.08], [9.982, 0.845, 21.977], [3.365, 4.338, 23.459], [5.677, 0.74, 17.889], [8.642, 2.679, 19.391], [5.845, 6.094, 21.689], [6.176, 4.346, 23.505], [0.923, 7.84, 23.505], [1.806, 2.429, 17.85], [8.616, 4.344, 23.445], [0.045, 7.597, 18.002], [3.317, 6.088, 21.503], [5.861, 4.507, 18.031], [0.599, 2.594, 21.695], [6.177, 7.844, 23.503], [4.573, 0.752, 19.854], [5.438, 4.158, 14.848], [1.718, 7.25, 13.341], [3.723, 3.961, 15.308], [5.049, 9.16, 10.934], [8.545, 5.984, 15.752], [3.867, 10.394, 17.638], [7.536, 2.367, 15.268], [0.715, 10.933, 16.052], [2.251, 10.544, 13.04], [1.636, 9.196, 18.013], [6.202, 0.886, 15.944], [9.243, 8.934, 11.821], [8.934, 1.142, 15.242], [5.628, 7.644, 17.386], [2.819, 8.34, 12.137], [1.79, 8.754, 14.462], [5.062, 1.088, 14.468], [2.19, 5.654, 14.019], [9.558, 9.816, 15.743], [9.408, 9.874, 17.685]]}, "notes_on_the_results": {"known_limit": "Where our DFT code holds a lanthanide's 4f shell in the core, it uses pslibrary's PAW files with an added f projector. That projector was set by agreement with VASP, so a repeat in VASP isn't wholly independent. "}, "run_times": ["melt and quench of 2 cells with the learned potential PET-MAD, 64 runs (164 atoms): 2,119 to 5,181 s each on 4 vCPUs (AMD EPYC, Intel Xeon).", "r²SCAN relaxation in our DFT code, 128 runs (164 atoms): 123 to 855 s each on 16 vCPUs (AMD EPYC, Intel Xeon).", "HSE06 single point in our DFT code, 4 runs (164 atoms): 440 to 937 s each on 16 vCPUs (AMD EPYC, Intel Xeon)."]}